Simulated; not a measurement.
{"formula": "HfAl4C4", "space_group": "P-3m1", "property": "barrier to an atom's migration", "of": {"atom": "Al", "mechanism": "vacancy", "path": "the easiest"}, "method": {"name": "r²SCAN in a supercell, on paths from nudged elastic bands in the learned potential PET-MAD", "program": "The DFT code, with UPET 0.3.1 and ASE 3.30 for the paths", "known_error": "For vacancies in eight pure metals in our tests, plain r²SCAN missed measured barriers by 0.12 eV on average."}, "notes": ["The barrier is the least energy, above the lowest form of one isolated vacancy, at which the hops that were found join into an endless path. The energy to make the vacancy, its binding to other defects, and zero-point motion are left out.", "The supercell has 126 atoms and repeats every 8.8 Å, with the crystal's lattice held. The vacancy is neutral, since the crystal is a metal.", "The potential's own figures and the size corrections come from structures that the learned potential PET-MAD relaxed and DFT didn't. The potential was trained on r²SCAN.", "Only hops between Al's own sites were tried, though in an alloy a path through another element's may be lower.", "Each energy has its own size correction, for the strain between the defect and its periodic copies, which the potential finds in a cell of 252 atoms. The nearest copies lie hardly farther off in the larger cell, so it shows only part of the strain.", "An element's sites are numbered in the order in which the structure lists them.", "The search follows a limited number of forms and hops, and can miss a lower path.", "Fixed settings of the search for hops, unless a run says otherwise: BFGS relaxes the defect's forms to 0.015 eV/Å or for 150 steps, whichever comes first. Each hop is first relaxed halfway along, in up to 5 of the roomiest ways past the atoms in between. Only hops that may bear on a barrier, and a few more, get a band, by one of those ways. Another way gets one only if its middle lies below that band's top, so a lower way can be missed. A band starts with 5 to 9 images between its ends, and has springs of 1 eV/Å² and the improved tangent. FIRE moves it to 0.3 eV/Å or for 25 steps, and then, with its top image climbing and looser limits for the others, to 0.04 eV/Å or for 80 steps. A band that passes a resting place is split there. A top image that hasn't settled is then moved on its own, by BFGS. A hop is given up if its ends relax to other places, if over 0.12 eV/Å is left on its top image, or if an atom jumps over 2.2 Å between images. In a larger cell BFGS relaxes each form and saddle to 0.01 eV/Å or for 110 steps, with a saddle kept from moving along its band. Any band still running 120 minutes into the search is stopped, and so is any relaxation at 180 minutes.", "Fixed settings of DFT's correction of a hop: it takes up to 10 quasi-Newton steps, which start from the potential's force constants and move no atom over 0.2 Å. They end once the next is predicted to change the energy by under 0.02 eV, or 0.06 after the last that is allowed, and that change is added. A saddle whose first forces reach 0.15 eV/Å (rms) is also tested by a step off it, if any step is left.", "The values leave out spin–orbit coupling."], "values": {"barrier_eV": 1.33, "path_crosses_the_crystal": "in the ab plane", "hops_calculated_in_DFT": [{"between": "Al3 and Al3", "length_Å": 3.33, "direction": "along a", "saddle_above_the_lowest_form_eV": 1.33}], "neighbours_of_the_moving_atom": {"at_the_limiting_saddle": "2 C at 1.94 to 1.99 Å, 1 more C at 2.46 Å and 4 Al at 2.47 to 2.83 Å", "nearest_other_atom_there": "C at 2.49 Å", "nearest_C_there_had_they_not_moved": "1.89 to 1.94 Å", "nearest_C_when_it_is_on_its_lattice_site": "4 at 1.92 to 2.16 Å"}, "size_correction_in_the_barrier_eV": -0.01, "by_the_learned_potential_alone": {"barrier_eV": 1.23, "energies_along_the_limiting_hop_without_size_correction_eV": [0.0, 0.35, 0.94, 1.2, 1.06, 1.24, 0.81, 0.17, 0.0], "limiting_hop_bows_by_Å": 0.6}}, "structure": {"cell": {"a": 3.326, "c": 21.924}, "sites": [["Hf", "2d", "1/3", "2/3", 0.0608], ["Al", "2c", 0, 0, 0.165], ["Al", "2c", 0, 0, 0.3514], ["Al", "2d", "1/3", "2/3", 0.5454], ["Al", "2d", "1/3", "2/3", 0.7322], ["C", "1a", 0, 0, 0], ["C", "1b", 0, 0, 0.5], ["C", "2c", 0, 0, 0.2531], ["C", "2d", "1/3", "2/3", 0.6328], ["C", "2d", "1/3", "2/3", 0.8768]], "relaxed_in": "r²SCAN", "starting_structure": "a calculated one from the Materials Cloud three-dimensional crystals database, as copied in the data set Massive Atomic Diversity"}, "ground_state": {"method": "r²SCAN", "program": "dft", "energy_above_hull_meV_per_atom": 12, "magnetic_order": "none"}, "notes_on_the_results": {"notes": ["As the potential relaxes it, without DFT, the vacancy is lowest at Al3. It is 1.02 eV higher at Al1, 2.11 eV higher at Al4 and 2.18 eV higher at Al2.", "In the potential, and before any correction for the cell's size, the limiting hop has a resting place on the way, 0.18 eV below the saddle.", "On the potential's vacancy and saddle, r²SCAN found forces of 0.15 eV/Å (rms). Relaxing them in r²SCAN moved atoms by up to 0.09 Å. That took 1 step for the vacancy and 1 step for the saddle.", "Of 8 candidate hops, the potential has a finished band for 1. Those with no finished band include one from Al3 to Al3, of 2.77 Å, whose roughly relaxed middle lies at 2.14 eV.", "No barrier is given for all three directions, since Al's sites don't join up in all three directions by hops of up to 6.3 Å, the longest that the search follows.", "In the supercell the potential has 1.24 eV for the saddle that limits its own easiest path, and on the same structures, with no atom moved, a second potential, PET-OMat, has 1.34 eV."]}, "run_times": {"this_property": ["The learned potential PET-MAD, relaxations and nudged elastic bands for a vacancy's hops, then single points of the smaller cell in PET-OMat (125 atoms, at least 1 path, minima and saddles relaxed again with 251 atoms): 17 min on 16 vCPUs (AMD EPYC).", "The learned potential PET-MAD, finite-difference Hessian to precondition DFT's steps, 2 runs (125 atoms): 3.9 to 4.1 min each on 4 vCPUs (AMD EPYC).", "r²SCAN single point, 5 runs (125 atoms, 40 k-points): 2.7 to 3.6 min each on 16 vCPUs (AMD EPYC), summing to 15 min.", "Together these used 9.1 vCPU-hours."]}}